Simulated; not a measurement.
{"material": "HfO2 with In on 6.25% of the cation sites and Nb on 6.25% of the cation sites, stress-free", "series": ["Fluorite oxides with 2 In on cation sites and 2 Nb on cation sites, in a cell of 32 formula units, stress-free: the host changes", "HfO2 with 2 X on cation sites and 2 Nb on cation sites, in a cell of 32 formula units, stress-free: the element X changes", "HfO2 with n In on cation sites and n Nb on cation sites, in a cell of 32 formula units, stress-free: the number n changes"], "method": "Plane-wave PAW DFT in our DFT code, with static nuclei, in a neutral periodic cell of 32 formula units, Hf28In2Nb2O64. Structures were searched with the learned potential PET-MAD, which also proposed the steps, and relaxed on r²SCAN+rVV10's forces at the k-point (¼, ¼, ¼). Values in r²SCAN, PBEsol and LDA are each relaxed again in that functional, on its own lattice, and HSE06's are single points on the r²SCAN+rVV10 structures. Energies, gaps and charges are taken on four k-points that include Γ, after a search for lower electronic states, which also tries spin in the main method, and in the others if the gap is narrow. A gap is between the last filled and the first empty level there, a defect's included. The smooth cutoff is centred at 570 eV, or 510 eV in HSE06. The cell's edges are free and its angles held, but for the monoclinic phase's own. The polar phase's long axis is a, its polar and spacer layers alternate along b, and its polar axis is c. Space groups are those of the pure oxides. Each phase was tested for a plateau by relaxing its atoms further, towards 0.001 eV/Å, and then its cell if they moved, and any fall of over 0.5 meV per formula unit was kept. The cations are in one fixed quasi-random arrangement. Coordinations are Hoppe's effective ones, with their weighted bond lengths. The search for the tetragonal phase leans against forms in which Hf and Zr lose their eighth bond, and of two searches for a sevenfold phase, one that keeps it whole is preferred to one that half collapses. Two cells' levels are lined up by the mean electrostatic potential at their O atoms. There is no vibrational, surface or interface energy.", "known_errors": ["The checks against measurements give mean differences, for r²SCAN+rVV10 unless another method is named. Our marks were set beforehand. A value's is in brackets, and changes between compositions or stresses have to be within 50% of their size, with 80% going the right way.", "The polar phase's lattice constants, against measured ones of HfO2 with Ce, Y or Zr and of ZrO2: 0.6% off on 16 values (mark 1%). This met our marks.", "The HSE06 gap, against a film of Hf0.5Zr0.5O2: 6% too high on 1 value (mark 10%). This met our marks.", "The tetragonal phase's energy over the monoclinic's at 0 K, against the heats of that change in hot HfO2 and ZrO2: 28% too high on 2 values (mark 30%); the change is 98% off. This missed our marks.", "Whether the dopants with which one lab found a high remanent polarisation (Y, La, Sr, Ba, Nd, Sm and Er) favour polar over monoclinic HfO2, at 6.25%, more than those with a low one (Al, Ga, In, Mg, Co and Ni): 42 of 42 pairs go the right way. This met our marks. The order within either group wasn't tested.", "Which way HfO2's phases move with more Y, Sr, Ba, Mg or Ce, against experiment: 5 of 6 go the right way. This met our marks. The wrong one is Mg's.", "Other dopants weren't checked, nor the effects of vacancies or strain.", "VASP's r²SCAN+rVV10 differs by 6% on 23 energies (of 36 meV per formula unit on average).", "In undoped crystals, on 33 energies (of 47 meV per formula unit on average), the differences from the RPA are 6% for r²SCAN+rVV10, 33% for r²SCAN, 13% for PBEsol, 35% for LDA and 50% for HSE06.", "A doped cell's stress-free phases are searched twice, the second time harder. So a lower form may remain.", "Another quasi-random arrangement of the dopants changed 84 energies between phases by 24% on average, and 28 meV per formula unit at most."], "doubts": ["Some of these results are doubtful; see the notes after them."], "energy_over_the_polar_phase_meV_per_formula_unit": {"monoclinic (P2₁/c)": {"r²SCAN+rVV10": -36.4, "r²SCAN": -53.3, "PBEsol": -52.3, "LDA": -41.3, "HSE06": -61.4, "methods_agree_on_the_sign": "yes"}, "antipolar orthorhombic (Pbca)": {"r²SCAN+rVV10": -16.7, "r²SCAN": -12.3, "PBEsol": -13.5, "LDA": -15.9, "HSE06": -9.3, "methods_agree_on_the_sign": "yes"}, "tetragonal (P4₂/nmc)": {"r²SCAN+rVV10": 66.1, "r²SCAN": 62.6, "PBEsol": 59.5, "LDA": 61.1, "HSE06": 55.5, "methods_agree_on_the_sign": "yes"}, "non-polar orthorhombic (Pbcn)": {"r²SCAN+rVV10": 50.4, "r²SCAN": 5.7, "PBEsol": 47.2, "LDA": 106.1, "HSE06": -21.5, "methods_agree_on_the_sign": "no"}}, "lowest_of_these": {"r²SCAN+rVV10": "monoclinic", "r²SCAN": "monoclinic", "PBEsol": "monoclinic", "LDA": "monoclinic", "HSE06": "monoclinic"}, "r²SCAN+rVV10_over_the_polar_phase_in_two_other_quasi_random_arrangements_searched_once_meV_per_formula_unit": [{"monoclinic": -41.5, "antipolar": -20.0, "tetragonal": 58.6, "Pbcn": 40.8}, {"monoclinic": -37.1, "antipolar": -18.8, "tetragonal": 74.5, "Pbcn": 47.9}], "changes": {"from": "HfO2, stress-free", "the monoclinic (P2₁/c) phase's energy over the polar phase's, in meV per formula unit": {"r²SCAN+rVV10": 7.8, "r²SCAN": 8.4, "PBEsol": 8.5, "LDA": 8.3, "HSE06": 7.9, "methods_agree_on_the_sign": "yes"}, "the antipolar orthorhombic (Pbca) phase's energy over the polar phase's, in meV per formula unit": {"r²SCAN+rVV10": 3.1, "r²SCAN": 3.7, "PBEsol": 3.2, "LDA": 2.7, "HSE06": 4.1, "methods_agree_on_the_sign": "yes"}, "the tetragonal (P4₂/nmc) phase's energy over the polar phase's, in meV per formula unit": {"r²SCAN+rVV10": -15.2, "r²SCAN": -20.1, "PBEsol": -15.8, "LDA": -7.2, "HSE06": -21.7, "methods_agree_on_the_sign": "yes"}, "the non-polar orthorhombic (Pbcn) phase's energy over the polar phase's, in meV per formula unit": {"r²SCAN+rVV10": -15.5, "r²SCAN": -14.7, "PBEsol": -15.4, "LDA": -16.9, "HSE06": -17.4, "methods_agree_on_the_sign": "yes"}, "the polar phase's gap, in eV": {"r²SCAN+rVV10": -1.43, "r²SCAN": -1.43, "PBEsol": -1.25, "LDA": -1.22, "HSE06": -1.47, "methods_agree_on_the_sign": "yes"}, "the polar phase's last filled and first empty levels, in eV": {"HSE06": [0.05, -1.42]}}, "phases": {"polar orthorhombic (Pca2₁)": {"search": "PET-MAD relaxed 51 starts, of which 51 kept this phase, and r²SCAN+rVV10 refined 2.", "r²SCAN+rVV10": {"a_b_c_A": [5.234, 5.013, 5.046], "volume_per_cation_site_A3": 33.1, "by_element": {"In": {"coordination": 6.6, "bond_A": 2.192, "bader_charge_e": 2.03}, "Hf": {"coordination": 6.8, "bond_A": 2.13, "bader_charge_e": 2.73}, "Nb": {"coordination": 6.5, "bond_A": 2.044, "bader_charge_e": 2.88}, "O": {"coordination": 3.4, "bond_A": 2.125, "bader_charge_e": -1.35}}, "mean_anion_shifts_from_fluorite_A": {"tetragonal_along_a": 0.355, "polar_along_c": 0.286, "antipolar_along_c": 0.287}, "rms_shift_from_the_pure_phase_A": 0.06}, "r²SCAN": {"a_b_c_A": [5.252, 5.025, 5.062]}, "PBEsol": {"a_b_c_A": [5.232, 5.014, 5.045]}, "LDA": {"a_b_c_A": [5.184, 4.974, 5.0]}, "gap_eV": {"r²SCAN+rVV10": 3.55, "r²SCAN": 3.55, "PBEsol": 3.13, "LDA": 3.15, "HSE06": 4.67}}, "monoclinic (P2₁/c)": {"search": "PET-MAD relaxed 51 starts, of which 51 kept this phase, and r²SCAN+rVV10 refined 2.", "r²SCAN+rVV10": {"a_b_c_A": [5.258, 5.087, 5.182], "angles_deg": [90.0, 90.0, 99.1], "volume_per_cation_site_A3": 34.21, "by_element": {"In": {"coordination": 6.5, "bond_A": 2.186, "bader_charge_e": 2.04}, "Hf": {"coordination": 6.7, "bond_A": 2.125, "bader_charge_e": 2.72}, "Nb": {"coordination": 6.5, "bond_A": 2.043, "bader_charge_e": 2.88}, "O": {"coordination": 3.4, "bond_A": 2.123, "bader_charge_e": -1.34}}}, "r²SCAN": {"a_b_c_A": [5.295, 5.11, 5.178], "angles_deg": [90.0, 90.0, 99.3]}, "PBEsol": {"a_b_c_A": [5.272, 5.095, 5.173], "angles_deg": [90.0, 90.0, 99.5]}, "LDA": {"a_b_c_A": [5.212, 5.045, 5.141], "angles_deg": [90.0, 90.0, 99.4]}, "gap_eV": {"r²SCAN+rVV10": 3.49, "r²SCAN": 3.46, "PBEsol": 3.05, "LDA": 3.09, "HSE06": 4.58}, "last_filled_and_first_empty_levels'_shifts_from_the_polar_phase_eV": {"HSE06": [0.03, -0.06]}}, "antipolar orthorhombic (Pbca)": {"search": "PET-MAD relaxed 51 starts, of which 51 kept this phase, and r²SCAN+rVV10 refined 2.", "r²SCAN+rVV10": {"a_b_c_A": [5.216, 4.988, 5.048], "volume_per_cation_site_A3": 32.84, "by_element": {"In": {"coordination": 6.8, "bond_A": 2.202, "bader_charge_e": 2.04}, "Hf": {"coordination": 6.8, "bond_A": 2.133, "bader_charge_e": 2.73}, "Nb": {"coordination": 6.7, "bond_A": 2.052, "bader_charge_e": 2.89}, "O": {"coordination": 3.4, "bond_A": 2.128, "bader_charge_e": -1.35}}}, "r²SCAN": {"a_b_c_A": [5.226, 5.003, 5.063]}, "PBEsol": {"a_b_c_A": [5.216, 4.989, 5.047]}, "LDA": {"a_b_c_A": [5.174, 4.947, 5.002]}, "gap_eV": {"r²SCAN+rVV10": 3.62, "r²SCAN": 3.61, "PBEsol": 3.2, "LDA": 3.23, "HSE06": 4.73}, "last_filled_and_first_empty_levels'_shifts_from_the_polar_phase_eV": {"HSE06": [-0.11, -0.05]}}, "tetragonal (P4₂/nmc)": {"search": "PET-MAD relaxed 51 starts, of which 51 kept this phase, and r²SCAN+rVV10 refined 2.", "r²SCAN+rVV10": {"a_b_c_A": [5.199, 5.065, 5.058], "volume_per_cation_site_A3": 33.3, "by_element": {"In": {"coordination": 5.8, "bond_A": 2.16, "bader_charge_e": 2.02}, "Hf": {"coordination": 6.6, "bond_A": 2.133, "bader_charge_e": 2.74}, "Nb": {"coordination": 4.8, "bond_A": 1.949, "bader_charge_e": 2.85}, "O": {"coordination": 3.2, "bond_A": 2.121, "bader_charge_e": -1.35}}, "rms_shift_from_the_pure_phase_A": 0.25, "share_of_Hf_and_Zr_with_eight_bonds_of_those_that_vacancies_allow": 0.54}, "r²SCAN": {"a_b_c_A": [5.223, 5.077, 5.072]}, "PBEsol": {"a_b_c_A": [5.194, 5.065, 5.061]}, "LDA": {"a_b_c_A": [5.134, 5.022, 5.02]}, "gap_eV": {"r²SCAN+rVV10": 3.59, "r²SCAN": 3.61, "PBEsol": 3.15, "LDA": 3.13, "HSE06": 4.71}, "last_filled_and_first_empty_levels'_shifts_from_the_polar_phase_eV": {"HSE06": [-0.07, -0.02]}}, "non-polar orthorhombic (Pbcn)": {"search": "PET-MAD relaxed 51 starts, of which 51 kept this phase, and r²SCAN+rVV10 refined 2.", "r²SCAN+rVV10": {"a_b_c_A": [5.72, 4.894, 5.2], "volume_per_cation_site_A3": 36.39, "by_element": {"In": {"coordination": 5.9, "bond_A": 2.149, "bader_charge_e": 2.04}, "Hf": {"coordination": 5.8, "bond_A": 2.079, "bader_charge_e": 2.74}, "Nb": {"coordination": 5.6, "bond_A": 1.984, "bader_charge_e": 2.9}, "O": {"coordination": 2.9, "bond_A": 2.075, "bader_charge_e": -1.35}}}, "r²SCAN": {"a_b_c_A": [5.746, 4.898, 5.218]}, "PBEsol": {"a_b_c_A": [5.724, 4.898, 5.197]}, "LDA": {"a_b_c_A": [5.653, 4.874, 5.145]}, "gap_eV": {"r²SCAN+rVV10": 4.07, "r²SCAN": 4.06, "PBEsol": 3.65, "LDA": 3.68, "HSE06": 5.18}, "last_filled_and_first_empty_levels'_shifts_from_the_polar_phase_eV": {"HSE06": [-0.35, 0.16]}}}, "r²SCAN+rVV10_structure_of_the_polar_phase": {"cell_A": [[10.467, 0.0, 0.0], [0.0, 10.027, 0.0], [0.0, 0.0, 10.091]], "fractional_positions": {"In": "0.0158 0.0061 0.0039; 0.5182 0.5029 0.5035", "Hf": "0.0173 0.0091 0.4988; 0.9839 0.2409 0.2498; 0.9849 0.2398 0.7501; 0.0152 0.5094 0.0002; 0.0149 0.5086 0.4999; 0.9824 0.7422 0.2526; 0.9822 0.7425 0.7509; 0.2341 0.0098 0.2486; 0.2320 0.0092 0.7505; 0.2640 0.2396 0.9966; 0.2670 0.2413 0.4989; 0.2331 0.5079 0.7507; 0.2679 0.7431 0.9973; 0.2644 0.7416 0.5004; 0.5158 0.0095 0.0014; 0.5149 0.0087 0.4971; 0.4863 0.2431 0.2524; 0.4833 0.2397 0.7507; 0.5165 0.5084 0.9980; 0.4845 0.7402 0.2502; 0.7346 0.0099 0.2490; 0.7366 0.0099 0.7531; 0.7668 0.2426 0.0009; 0.7673 0.2407 0.5009; 0.7324 0.5099 0.2500; 0.7338 0.5082 0.7500; 0.7674 0.7436 0.0002; 0.7647 0.7411 0.4995", "Nb": "0.2335 0.5099 0.2483; 0.4845 0.7405 0.7460", "O": "0.1350 0.1517 0.1286; 0.1187 0.1460 0.3755; 0.1326 0.1446 0.6240; 0.1227 0.1499 0.8719; 0.0678 0.4172 0.1876; 0.1868 0.4140 0.4241; 0.0673 0.4100 0.6795; 0.1851 0.4135 0.9328; 0.1398 0.6421 0.1285; 0.1150 0.6442 0.3749; 0.1342 0.6435 0.6252; 0.1161 0.6449 0.8763; 0.0694 0.9087 0.1920; 0.1868 0.9118 0.4331; 0.0684 0.9083 0.6783; 0.1883 0.9088 0.9273; 0.3829 0.1133 0.1255; 0.3681 0.1020 0.3748; 0.3823 0.1022 0.6249; 0.3681 0.1028 0.8756; 0.3116 0.3512 0.1853; 0.4323 0.3326 0.4300; 0.3163 0.3399 0.6799; 0.4322 0.3392 0.9325; 0.3813 0.6020 0.1249; 0.3544 0.6083 0.3674; 0.3862 0.6107 0.6264; 0.3689 0.6072 0.8718; 0.3208 0.8438 0.1736; 0.4341 0.8369 0.4317; 0.3200 0.8351 0.6864; 0.4390 0.8363 0.9240; 0.6331 0.1458 0.1253; 0.6170 0.1439 0.3743; 0.6327 0.1393 0.6255; 0.6149 0.1458 0.8764; 0.5650 0.4107 0.1789; 0.6887 0.4062 0.4258; 0.5690 0.4077 0.6923; 0.6858 0.4153 0.9343; 0.6313 0.6455 0.1228; 0.6187 0.6479 0.3734; 0.6308 0.6514 0.6305; 0.6126 0.6499 0.8718; 0.5654 0.9115 0.1826; 0.6838 0.9123 0.4340; 0.5610 0.9023 0.6863; 0.6844 0.9141 0.9344; 0.8801 0.1073 0.1261; 0.8680 0.1053 0.3748; 0.8847 0.1033 0.6249; 0.8622 0.1123 0.8713; 0.8192 0.3423 0.1805; 0.9374 0.3371 0.4331; 0.8172 0.3397 0.6803; 0.9365 0.3404 0.9322; 0.8847 0.6072 0.1250; 0.8666 0.6038 0.3755; 0.8819 0.6051 0.6248; 0.8655 0.6036 0.8755; 0.8153 0.8392 0.1822; 0.9333 0.8383 0.4330; 0.8142 0.8402 0.6813; 0.9309 0.8357 0.9275"}}, "notes_on_the_results": {"doubts": ["The cell that is listed as tetragonal is so only on average. It has distorted with the cell's own period, and only 54% of the Hf and Zr that could have eight bonds keep them. An undistorted tetragonal phase would lie higher."]}, "run_times": ["one phase's search with PET-MAD, and its r²SCAN+rVV10 relaxations in our DFT code, 20 runs (96 atoms): 104 to 1,273 s each on 8 vCPUs (AMD EPYC, Intel Xeon).", "tighter r²SCAN+rVV10 relaxations of the phases in our DFT code, 15 runs (96 atoms): 41 to 241 s each on 8 vCPUs (AMD EPYC, Intel Xeon).", "r²SCAN+rVV10 single points in our DFT code, with a search for lower electronic states and Bader charges (96 atoms): 927 s on 16 vCPUs (AMD EPYC).", "the phases, bands and saddle relaxed again in r²SCAN, in our DFT code, with steps from PET-MAD (96 atoms): 5,179 s on 8 vCPUs (Intel Xeon).", "tighter r²SCAN relaxations of the phases in our DFT code (96 atoms): 325 s on 8 vCPUs (Intel Xeon).", "r²SCAN single points in our DFT code, with a search for lower electronic states (96 atoms): 989 s on 16 vCPUs (Intel Xeon).", "the phases, bands and saddle relaxed again in PBEsol, in our DFT code, with steps from PET-MAD (96 atoms): 2,296 s on 8 vCPUs (AMD EPYC).", "tighter PBEsol relaxations of the phases in our DFT code (96 atoms): 561 s on 8 vCPUs (Intel Xeon).", "PBEsol single points in our DFT code, with a search for lower electronic states (96 atoms): 137 s on 16 vCPUs (AMD EPYC).", "the phases, bands and saddle relaxed again in LDA, in our DFT code, with steps from PET-MAD (96 atoms): 3,300 s on 8 vCPUs (AMD EPYC).", "tighter LDA relaxations of the phases in our DFT code (96 atoms): 539 s on 8 vCPUs (Intel Xeon).", "LDA single points in our DFT code, with a search for lower electronic states (96 atoms): 304 s on 16 vCPUs (Intel Xeon).", "HSE06 single points in our DFT code, with a search for lower electronic states (96 atoms): 2,625 s on 16 vCPUs (AMD EPYC).", "r²SCAN+rVV10 single points in our DFT code, with a search for lower electronic states, 2 runs (96 atoms): 225 to 328 s each on 16 vCPUs (AMD EPYC, Intel Xeon 6975P-C).", "HSE06 single points in our DFT code, with a search for lower electronic states (96 atoms): 93 s on one H100."]}